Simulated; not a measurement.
{"formula": "Zn5In2Te8", "space_group": "I-4m2", "property": "spin–orbit splittings at the band edges", "method": {"name": "r²SCAN with spin–orbit coupling", "program": "dft", "known_error": "In our tests on 11 semiconductors with no atom heavier than tellurium, r²SCAN's split-off energies were typically 5% under the measured ones (in Carrier and Wei, arXiv:cond-mat/0403409), while its gaps are usually too narrow, and its spin splittings have had only one test against measurement (Sakano et al., arXiv:1205.3005)."}, "notes": ["The bands, and so the gap, were made self-consistent with spin–orbit coupling, with no atom moved.", "The remaining notes are on the crystal's structure and ground state.", "Without spin–orbit coupling, a narrow gap in r²SCAN+rVV10 of a compound of Sb, Te, Hg or Tl can be too wide as well as too narrow.", "With spin–orbit coupling a gap in r²SCAN+rVV10 is usually too narrow, so it needn't be nearer the real one than the gap without."], "values": {"r²SCAN_gap_without_the_coupling_eV": 1.13, "r²SCAN_gap_with_the_coupling_eV": 0.91, "valence_top_at": "Γ", "conduction_bottom_at": "Γ", "valence_spin_splitting_meV": 0, "valence_spin_splitting_coefficient_α_eV_Å": 0.12, "conduction_spin_splitting_meV": 0, "conduction_spin_splitting_coefficient_α_eV_Å": "under 0.05"}, "structure": {"cell": {"a": 8.651, "c": 12.271}, "sites": [["Zn", "2a", 0, 0, 0], ["Zn", "8h", 0.2364, 0.7364, 0.25], ["In", "4f", 0, 0.5, 0.0122], ["Te", "8i", 0.2212, 0, 0.6216], ["Te", "8i", 0.243, 0, 0.1309]], "relaxed_in": "r²SCAN+rVV10", "starting_structure": "a calculated one, made by putting other elements into a structure from the Materials Project or the Crystallography Open Database and relaxing it with the learned potential PET-OMat"}, "ground_state": {"method": "r²SCAN+rVV10", "program": "dft", "energy_above_hull_meV_per_atom": 10, "magnetic_order": "none"}, "notes_on_the_results": {"notes": ["Without the coupling, the valence edge at Γ has three levels within 91 meV. With it, the second pair of levels there lies 62 meV lower than the first, and the third 694 meV lower. The closest fit to one threefold level has a split-off energy of 659 meV. That doesn't count as a value, since without the coupling another level lies 582 meV lower, and the coupling here may be strong enough to mingle the two.", "Without the coupling, the conduction edge isn't a threefold level that lies clear of the other bands, so it gets no split-off energy.", "Spins at the valence edge: the band's two branches lie within 1 meV of each other. Near Γ they part by 2αk, with a linear coefficient α of 0.12 eV Å across [0 0 1] and next to nothing along it. The spins turn the opposite way to k as k goes round the point, in Dresselhaus's pattern. Their component along any one axis makes up at most 50% of their squared length, with each direction of k weighted by its splitting squared. Rashba's pattern makes up 0% of the spins' squared length, with the same weights.", "Spins at the conduction edge: the band's two branches lie within 1 meV of each other. Near Γ they have no splitting that is linear in k, or one with a coefficient under 0.05 eV Å. The fit gives about 0.033, which is too small to be resolved here."]}, "run_times": {"this_property": ["r²SCAN single point, 2 runs (15 atoms): 20 s (3×3×3 k-mesh) and 25 s (5×5×5 k-mesh) on 4 vCPUs (Intel Xeon).", "r²SCAN single point with band energies (15 atoms, 3×3×3 k-mesh, bands at 37 k-points): 18 s on 16 vCPUs (AMD EPYC).", "r²SCAN single point with band energies (15 atoms, 3×3×3 k-mesh, bands at 3 k-points): 17 s on 4 vCPUs (Intel Xeon 6975P-C).", "r²SCAN+SOC single point with band energies (15 atoms, 3×3×3 k-mesh, with a search for the band edges over many further k-points): 66 s on 16 vCPUs (AMD EPYC).", "Together these used 27 vCPU-minutes."]}}